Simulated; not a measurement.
{"formula": "Li4CoCr3O8", "space_group": "P2/m", "property": "band gap", "method": {"name": "HSE06, without phonons or spin–orbit coupling", "program": "dft", "known_error": "In our tests on 44 magnetic insulators of 3d metals, HSE06 missed the measured gap, mostly an edge of absorption, by 0.7 eV on average, and was usually too wide."}, "notes": ["If this gap lies between the filled and the empty d levels of Co, HSE06 may overstate it, since in pyrite it sets such levels over 1 eV farther apart than GW does (Zhang and Jiang, 2021, Front. Chem. 9, 747972).", "Excitations within a partly filled d shell can absorb light far below this gap.", "The remaining notes are on the crystal's structure and ground state.", "r²SCAN+U can choose the wrong magnetic order, or give one to a crystal that really has none."], "values": {"band_gap_eV": 3.92, "gap_type": null, "least_direct_gap_eV": null, "sizes_of_the_largest_moments_within_atomic_spheres_μB": {"Cr": 2.44}}, "structure": {"cell": {"a": 4.97, "b": 5.761, "c": 5.049, "beta": 109.12}, "sites": [["Li", "1a", 0, 0, 0], ["Li", "1b", 0, 0.5, 0], ["Li", "2j", 0.5, 0.2443, 0], ["Co", "1g", 0.5, 0, 0.5], ["Cr", "1h", 0.5, 0.5, 0.5], ["Cr", "2k", 0, 0.247, 0.5], ["O", "2m", 0.2499, 0, 0.7246], ["O", "2n", 0.2393, 0.5, 0.729], ["O", "4o", 0.2626, 0.2437, 0.2757]], "relaxed_in": "r²SCAN+U (U = 2.3 eV on Co and 1 eV on Cr)", "starting_structure": "a calculated one from the Materials Project"}, "ground_state": {"method": "r²SCAN+U", "program": "dft", "energy_above_hull_meV_per_atom": 5, "band_gap_eV": 2.4, "magnetic_order": "antiferromagnetic"}, "notes_on_the_results": {"notes": ["Whether the gap is direct is left open, since the calculated cell, of 32 atoms, is nearly 8 copies of a smaller one, whose bands it folds together."]}, "run_times": {"this_property": ["HSE06 single point with band energies (32 atoms, 36 k-points, bands at 6 k-points, spin-polarised): 52 s on 16 vCPUs (AMD EPYC)."]}}